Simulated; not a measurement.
{"formula": "Na4MgTeO6", "space_group": "C2", "property": "refractive index and optical absorption", "method": {"name": "r²SCAN by independent particles, moved to HSE06's gap, without excitons, local fields, phonons or spin–orbit coupling", "program": "dft", "known_error": "In our tests on 54 crystals with direct gaps over 1.2 eV, it missed the refractive index measured below the gap by 3% on average, while Abbe numbers were about a quarter too high, and absorption near the edge was often only half the measured."}, "notes": ["If p, d or f levels of Te form a band edge, spin–orbit coupling mixes them, which can brighten a weak or forbidden transition, though not one that parity forbids, and can shrink the spread between polarisations.", "The remaining notes are on the crystal's structure and ground state.", "The gap in r²SCAN is typically 20 to 30% too narrow, by our tests."], "values": {"refractive_index_at_long_wavelengths": 1.69, "electronic_permittivity": 2.87, "refractive_index_at_589_nm": 1.72, "refractive_index_at_589_nm_by_polarisation": {"nearly perpendicular to the ab plane": 1.71, "along b": 1.72, "at 3° from a": 1.72}, "birefringence_at_long_wavelengths": 0.018, "birefringence_at_589_nm": 0.019, "abbe_number": 42, "onset_of_direct_absorption_at_1_per_μm_eV": 4.98, "onset_above_band_gap_eV": 0.38, "onset_of_direct_absorption_at_10_per_μm_eV": 5.41, "direct_absorption_at_589_nm_per_μm": 0, "efficiency_of_an_ideal_solar_cell_0.5_μm_thick_by_direct_absorption_percent": 0.0}, "structure": {"cell": {"a": 5.449, "b": 9.397, "c": 5.67, "beta": 109.25}, "sites": [["Na", "2a", 0, 0, 0], ["Na", "2a", 0, 0.3177, 0], ["Na", "2a", 0, 0.6637, 0], ["Na", "2b", 0, 0.1597, 0.5], ["Mg", "2b", 0, 0.8273, 0.5], ["Te", "2b", 0, 0.4927, 0.5], ["O", "4c", 0.2001, 0.6477, 0.7077], ["O", "4c", 0.225, 0.4811, 0.296], ["O", "4c", 0.2361, 0.351, 0.709]], "relaxed_in": "r²SCAN", "starting_structure": "a guess, made by putting other elements into another crystal's structure, and relaxing or resizing it with learned potentials"}, "ground_state": {"method": "r²SCAN", "program": "dft", "energy_above_hull_meV_per_atom": 0, "magnetic_order": "none"}, "notes_on_the_results": {"notes": ["Every transition is moved up by 1.11 eV, which makes the least direct gap 4.80 eV, as in HSE06. The band gap in HSE06 is 4.60 eV, and without phonons nothing is absorbed between the two.", "The transition across r²SCAN's least direct gap, at Γ, is weak: its Kane energy 2|p|²/m is 0.17 eV, as a mean over polarisations. That is summed over the 2 transitions within about 0.03 eV of the lowest. The first transition at that point whose mean Kane energy is 1 eV or more lies 0.22 eV higher.", "Some polarisation reaches 1 per μm at 4.91 eV, and at 5.02 eV all of them do, a spread of 0.11 eV. The first polarisation lies perpendicular to the ab plane and the last along b, 90° apart.", "Up to 12 eV, the mean ε₂, smoothed by 0.1 eV, has peaks of 1.6 at 6.8 eV, 1.7 at 8.8 eV and 6.5 at 10.5 eV.", "The onsets share the error of HSE06's gap. In our tests on crystals other than halides to which it gave 4 to 6 eV, HSE06 missed 14 measured band gaps by 0.4 eV on average, nearly always too narrow, and 28 edges of absorption by as much, either way."]}, "run_times": {"this_property": ["HSE06 single point with band energies (12 atoms, 36 k-points, bands at 4 k-points): 15 s on 16 vCPUs (Intel Xeon).", "r²SCAN single point with independent-particle optics (12 atoms, 5×5×5 k-mesh, 82 bands, k·p interpolation between the k-points): 62 s on 4 vCPUs (Intel Xeon).", "r²SCAN single point with independent-particle optics (12 atoms, 5×5×5 k-mesh, 1 k-point for the optics, 20 empty bands): 26 s on 4 vCPUs (Intel Xeon).", "Together these used 9.9 vCPU-minutes."]}}